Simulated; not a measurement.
{"formula": "BaBiNbO6", "space_group": "P-31c", "property": "infrared spectrum", "method": {"name": "r²SCAN, from the harmonic vibrations at Γ and the Born charges", "program": "dft", "known_error": "In our tests of r²SCAN on 200 measured infrared and Raman lines of 41 crystals, half of the frequencies were within 1.6% and nine in ten within 7%, soft ones worst, but no intensity was compared with a measurement."}, "notes": ["By symmetry, the optical modes are 3A1g + 8Eg, seen in Raman spectra alone; 5A2u + 9Eu, seen in infrared spectra alone; and 4A1u + 5A2g, seen in neither.", "Only a few kinds of bond are examined in naming a mode's motion, so it may also stretch others.", "The lines are at their harmonic, transverse frequencies. Stability away from Γ wasn't calculated. Intensities are areas, averaged over directions and for a mole of the formula as it's written. A relative one has the largest as 100, and is null where symmetry forbids the line. Brackets give the direction of the field that is absorbed. Only the main shares of the kinetic energy are given.", "The values leave out spin–orbit coupling.", "The remaining notes are on the crystal's structure and ground state.", "The gap in r²SCAN is typically 20 to 30% too narrow, by our tests."], "caution": "Some of these results are doubtful; see the notes after them.", "structure": {"cell": {"a": 5.521, "c": 11.337}, "sites": [["Ba", "2b", 0, 0, 0], ["Bi", "2c", "1/3", "2/3", 0.25], ["Nb", "2d", "2/3", "1/3", 0.25], ["O", "12i", 0.0138, 0.3982, 0.6489]], "relaxed_in": "r²SCAN", "starting_structure": "a calculated one from the Alexandria database"}, "values": {"infrared_active_lines": 14, "strongest_line_cm-1": 242, "its_intensity_km_per_mol": 2803, "total_intensity_km_per_mol": 8731, "highest_polar_longitudinal_frequency_cm-1": 635, "lines": [{"frequency_cm-1": 50, "symmetry": "Eg", "relative_intensity": null, "raman_active": true, "kinetic_energy": "Bi 54%, Nb 23%, O 23%"}, {"frequency_cm-1": 54, "symmetry": "A2u (∥ c)", "relative_intensity": 1, "raman_active": false, "kinetic_energy": "Bi 46%, Nb 38%"}, {"frequency_cm-1": 56, "symmetry": "A2g", "relative_intensity": null, "raman_active": false, "kinetic_energy": "Bi 73%, Nb 25%"}, {"frequency_cm-1": 72, "symmetry": "Eu (⊥ c)", "relative_intensity": 0, "raman_active": false, "kinetic_energy": "Ba 99%"}, {"frequency_cm-1": 77, "symmetry": "A2g", "relative_intensity": null, "raman_active": false, "kinetic_energy": "Nb 55%, O 29%, Bi 16%"}, {"frequency_cm-1": 86, "symmetry": "Eu (⊥ c)", "relative_intensity": 4, "raman_active": false, "kinetic_energy": "Ba 74%"}, {"frequency_cm-1": 96, "symmetry": "A2u (∥ c)", "relative_intensity": 3, "raman_active": false, "kinetic_energy": "Ba 49%, O 30%, Nb 21%"}, {"frequency_cm-1": 131, "symmetry": "A1u", "relative_intensity": null, "raman_active": false, "kinetic_energy": "Ba 98%"}, {"frequency_cm-1": 136, "symmetry": "Eu (⊥ c)", "relative_intensity": 4, "raman_active": false, "kinetic_energy": "O 98%"}, {"frequency_cm-1": 156, "symmetry": "Eg", "relative_intensity": null, "raman_active": true, "kinetic_energy": "O 97%"}, {"frequency_cm-1": 200, "symmetry": "A2u (∥ c)", "relative_intensity": 0, "raman_active": false, "kinetic_energy": "O 76%"}, {"frequency_cm-1": 213, "symmetry": "A2g", "relative_intensity": null, "raman_active": false, "kinetic_energy": "O 91%"}, {"frequency_cm-1": 224, "symmetry": "A1u", "relative_intensity": null, "raman_active": false, "kinetic_energy": "O 99%"}, {"frequency_cm-1": 242, "symmetry": "Eu (⊥ c)", "relative_intensity": 100, "raman_active": false, "kinetic_energy": "O 84%"}, {"frequency_cm-1": 244, "symmetry": "A1g", "relative_intensity": null, "raman_active": true, "kinetic_energy": "O 100%"}, {"frequency_cm-1": 249, "symmetry": "Eg", "relative_intensity": null, "raman_active": true, "kinetic_energy": "O 75%, Nb 25%"}, {"frequency_cm-1": 251, "symmetry": "Eu (⊥ c)", "relative_intensity": 2, "raman_active": false, "kinetic_energy": "Nb 59%, Bi 29%"}, {"frequency_cm-1": 251, "symmetry": "Eg", "relative_intensity": null, "raman_active": true, "kinetic_energy": "Nb 39%, Bi 38%, O 23%"}, {"frequency_cm-1": 394, "symmetry": "Eu (⊥ c)", "relative_intensity": 91, "raman_active": false, "kinetic_energy": "O 98%", "motion": "stretches Nb–O"}, {"frequency_cm-1": 401, "symmetry": "Eg", "relative_intensity": null, "raman_active": true, "kinetic_energy": "O 99%", "motion": "stretches Nb–O"}, {"frequency_cm-1": 452, "symmetry": "Eu (⊥ c)", "relative_intensity": 11, "raman_active": false, "kinetic_energy": "O 96%", "motion": "stretches Bi–O"}, {"frequency_cm-1": 466, "symmetry": "Eg", "relative_intensity": null, "raman_active": true, "kinetic_energy": "O 94%", "motion": "stretches Bi–O"}, {"frequency_cm-1": 476, "symmetry": "Eu (⊥ c)", "relative_intensity": 52, "raman_active": false, "kinetic_energy": "O 94%", "motion": "stretches Nb–O"}, {"frequency_cm-1": 480, "symmetry": "Eg", "relative_intensity": null, "raman_active": true, "kinetic_energy": "O 95%", "motion": "stretches Nb–O"}, {"frequency_cm-1": 483, "symmetry": "A2u (∥ c)", "relative_intensity": 26, "raman_active": false, "kinetic_energy": "O 82%", "motion": "stretches Bi–O"}, {"frequency_cm-1": 490, "symmetry": "A2g", "relative_intensity": null, "raman_active": false, "kinetic_energy": "O 97%", "motion": "stretches Bi–O"}, {"frequency_cm-1": 500, "symmetry": "A2u (∥ c)", "relative_intensity": 14, "raman_active": false, "kinetic_energy": "O 92%", "motion": "stretches Nb–O"}, {"frequency_cm-1": 563, "symmetry": "Eu (⊥ c)", "relative_intensity": 0, "raman_active": false, "kinetic_energy": "O 95%", "motion": "stretches Bi–O"}, {"frequency_cm-1": 572, "symmetry": "Eg", "relative_intensity": null, "raman_active": true, "kinetic_energy": "O 94%", "motion": "stretches Bi–O"}, {"frequency_cm-1": 574, "symmetry": "A1g", "relative_intensity": null, "raman_active": true, "kinetic_energy": "O 100%", "motion": "stretches Bi–O"}, {"frequency_cm-1": 574, "symmetry": "A1u", "relative_intensity": null, "raman_active": false, "kinetic_energy": "O 100%", "motion": "stretches Bi–O"}, {"frequency_cm-1": 605, "symmetry": "A2g", "relative_intensity": null, "raman_active": false, "kinetic_energy": "O 81%", "motion": "stretches Nb–O"}, {"frequency_cm-1": 688, "symmetry": "A1g", "relative_intensity": null, "raman_active": true, "kinetic_energy": "O 100%", "motion": "stretches Nb–O"}, {"frequency_cm-1": 689, "symmetry": "A1u", "relative_intensity": null, "raman_active": false, "kinetic_energy": "O 100%", "motion": "stretches Nb–O"}]}, "ground_state": {"method": "r²SCAN", "program": "dft", "energy_above_hull_meV_per_atom": 62, "magnetic_order": "none"}, "notes_on_the_results": {"notes": ["The second strongest line, at 394 cm⁻¹, is 91% as strong as the strongest, so a small error could make them change places.", "The Born charges, as means over directions and each element's atoms, are 2.90 for Ba, 4.57 for Bi, 6.04 for Nb and −2.25 for O. A line's dipole needn't follow from the mean Born charges, since their principal values run from 2.42 to 5.65 for Bi, from 3.49 to 7.32 for Nb and from −3.79 to −1.12 for O."]}, "run_times": {"this_property": ["r²SCAN DFPT Γ-point phonons, permittivity and Born charges with their ground state (18 atoms, 75 k-points, further k-points of its own for the field's response): 90 s on 16 vCPUs (Intel Xeon)."]}}